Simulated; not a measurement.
{"formula": "Co3Pt", "space_group": "C2/m", "property": "electric field gradients and quadrupole couplings", "method": {"name": "r²SCAN", "program": "dft", "known_error": "These runs use the DFT code's usual PAW data, as the ground state did."}, "notes": ["The gradients are for atoms at rest. Vzz is the tensor's principal value of largest size. A coupling is the size of eQVzz/h, for the isotope's tabulated quadrupole moment Q (Stone, IAEA, INDC(NDS)-0833, 2021). A site's number counts its element's sites in the structure's order.", "Spin–orbit coupling is left out, which can move the gradients at and beside Pt. In our tests it moved some heavy elements' by next to nothing, and Bi's in Bi₂Se₃ by over half.", "We haven't compared a gradient at Pt with measurement, so the known error doesn't cover it.", "The gradients are those of the magnetic state, whose order, uneven filling of the orbitals or slight distortion can give a site a gradient or an asymmetry that the structure's symmetry forbids. Where it makes a site's atoms differ, the largest is given. An NQR line leaves out the hyperfine field of that order, which would split it.", "The remaining notes are on the crystal's structure and ground state.", "r²SCAN puts the magnetic metals Cr, Fe and Co too low in energy beside many of their compounds, so one that has been made can seem unstable, most of all where that element is among its competing phases.", "r²SCAN can give a metal moments that are too large, or that the real one lacks, and can choose the wrong order."], "caution": "Some of these results are doubtful; see the notes after them.", "structure": {"cell": {"a": 8.483, "b": 2.639, "c": 4.44, "beta": 102.33}, "sites": [["Co", "2a", 0, 0, 0], ["Co", "4i", 0.2555, 0, 0.7737], ["Pt", "2d", 0, 0.5, 0.5]], "relaxed_in": "r²SCAN", "starting_structure": "a calculated one from the Alexandria database"}, "values": {"sites": {"Co1": {"Vzz_1e21_V_per_m2": -2.41, "asymmetry": 0.58, "isotope": "59Co", "quadrupole_coupling_size_MHz": 24.5, "highest_NQR_line_MHz": 5.07}, "Co2": {"Vzz_1e21_V_per_m2": 2.91, "asymmetry": 0.18, "isotope": "59Co", "quadrupole_coupling_size_MHz": 29.5, "highest_NQR_line_MHz": 6.31}, "Pt": {"Vzz_1e21_V_per_m2": -8.18, "asymmetry": 0.93, "Vzz_axis": "along b (towards a neighbouring Pt)"}}}, "ground_state": {"method": "r²SCAN", "program": "dft", "energy_above_hull_meV_per_atom": 87, "magnetic_order": "ferromagnetic"}, "notes_on_the_results": {"notes": ["By Löwdin's projections in the DFT code, Pt's d orbitals hold 9.04 electrons, and dxy + dx²−y² − (dxz + dyz)/2 − dz² is +0.06, with z along the axis of Vzz. These counts move charge from anions to cations, so they compare only between sites with like neighbours, and to about 0.03 electron. A positive imbalance makes Vzz more positive, but uneven p orbitals, which aren't counted, often outweigh it.", "The gradient at Pt is what is left of large parts that cancel.", "At Co1 and Co2, a coarser mesh of k-points may change the gradient by up to a quarter, or by 0.04 × 10²¹ V/m² where it is small.", "Where the asymmetry is near 1, Vzz's sign and axis say little.", "The remaining notes are on the crystal's structure and ground state.", "The crystal lies 87 meV per atom above another structure of this formula, one from the Materials Project in space group P6_3/mmc."]}, "run_times": {"this_property": ["r²SCAN single point with electric field gradients (4 atoms, 21,296 k-points, spin-polarised): 4.3 min on 16 vCPUs (Intel Xeon).", "r²SCAN single point with electric field gradients on a coarser k-mesh as a check (4 atoms, 8,192 k-points, spin-polarised): 49 s on 16 vCPUs (Intel Xeon).", "r²SCAN single point (4 atoms, 4,500 k-points, spin-polarised): 61 s on 16 vCPUs (Intel Xeon).", "Together these used 99 vCPU-minutes."]}}